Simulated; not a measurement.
{"formula": "Ti2WO6", "space_group": "C2/m", "property": "lattice thermal conductivity", "of": {"temperature_K": 600}, "method": {"name": "the phonons' Boltzmann equation with three-phonon, four-phonon and isotope scattering but none by spins, and wave-like tunnelling between branches, on forces from r²SCAN+U", "program": "The DFT code, phono3py 4.13 and FourPhonon 1.3, with our own scripts for the force constants", "known_error": "Our test against measurement left out runs that failed such a check."}, "notes": ["The crystal is taken as perfectly ordered, and any mixing of its elements on one kind of site, as in a solid solution, would usually lower the conductivity, and greatly if their masses differ widely.", "The forces are those of the ferromagnetic state that was calculated, at 0 K. Heat that the spins carry is left out, and so is their scattering of phonons. That scattering would lower the lattice's part, above all where the spins are disordered. In our test at 300 K, MnF₂, MnO and MnTe, and NiO and Fe₂O₃ with a U, came out at 0.7 to 1.4 times their measured conductivities, but Cr₂O₃ at 3.4 times.", "Wavevectors q are in the reciprocal axes of the conventional cell. After ≡ comes the shortest equivalent one.", "The values leave out spin–orbit coupling.", "The remaining notes are on the crystal's structure and ground state.", "The gap in r²SCAN+U may be too narrow, but a U on Mo or W can also open a gap in a crystal that is really a metal.", "The magnetic orders were compared without spin–orbit coupling, which is strong on W, and can change which is lowest.", "r²SCAN+U can choose the wrong magnetic order, or give one to a crystal that really has none.", "With a U, an order of the d orbitals can distort a crystal far more than it really does."], "caution": "Some of these results are doubtful; see the notes after them.", "structure": {"cell": {"a": 5.029, "b": 8.639, "c": 4.423, "beta": 90.74}, "sites": [["Ti", "4g", 0, 0.3354, 0], ["W", "2c", 0, 0, 0.5], ["O", "4i", 0.3442, 0, 0.2352], ["O", "8j", 0.166, 0.1675, 0.7626]], "relaxed_in": "r²SCAN+U (U = 1.4 eV on Ti and 3 eV on W)", "starting_structure": "a calculated one from the Alexandria database"}, "values": {"conductivity_W_per_m_K": null}, "ground_state": {"method": "r²SCAN+U", "program": "dft", "energy_above_hull_meV_per_atom": 56, "magnetic_order": "ferromagnetic"}, "notes_on_the_results": {"notes": ["The conductivity isn't settled, since the fitted force constants miss the harmonic forces by 5.3%, where the limit is 5%. That is a failure of the fit, which in a magnet or a metal can come of the electrons changing their state as the atoms move.", "The fitted force constants miss the cubic forces by 32.6%, where the limit is 25%. That is a failure of the fit, which in a magnet or a metal can come of the electrons changing their state as the atoms move. Its phonons' widths are on average 9.7% of their frequencies, where we trust this perturbation theory only up to 8%. The solution itself came to 3.38 W/(m K), as a mean over directions. That and the figures below may be far off, and count as no values. In our tests, crystals that were too anharmonic mostly came out at 0.4 to 0.9 times their measured conductivities, but CuI at 4 times. The force constants were fitted to the forces in 158 randomly displaced supercells, with Born charges found by perturbation theory with PBEsol+U, on the crystal as relaxed in that, with a U of 6.2 eV on W.", "By direction, the solution came to 3.76 W/(m K) along a, 3.49 along b and 2.89 along c.", "The heat capacity is 3.59 MJ/(m³ K). In displacements as large as classical thermal motion's, the cubic forces are 22% of the harmonic ones. The strongest bonds set that figure, which says little of a loosely held atom. Over all the modes, most of which carry little heat, the phonons' widths are on average 9.7% of their frequencies. Four-phonon collisions make 22% of the scattering of those that carry the heat.", "Half of the heat is carried by phonons below 74 cm⁻¹, and nine tenths below 283, in a spectrum that reaches 731. Half is carried by free paths of over 14 nm, in modes that hold 0.47% of the heat capacity. Half is carried by phonons that are faster than 3.7 km/s, and half by those that live longer than 2.9 ps. These medians follow whichever modes still carry the heat, so more scattering can raise them.", "By frequency, in steps of 50 cm⁻¹ from zero, the shares of the heat are 33, 30, 17, 2, 4, 6, 3 and 3%, with 3% above 400. By branch, counted from the lowest at each wavevector, the first 6 carry 33, 22, 15, 11, 1 and 2%, and the other 21 together 16%.", "These are the 8 modes with the largest shares of the heat on this mesh of 1,210 wavevectors, each with its number of equivalent wavevectors, its frequency, speed and lifetime, and their joint share: branch 1 at q = (0, 1/5, 1/11), ×4, 39 cm⁻¹, 3.7 km/s, 23 ps, 3.0%; branch 3 at q = (0, 0, 1/11), ×2, 46 cm⁻¹, 6.8 km/s, 12 ps, 2.8%; branch 3 at q = (1/11, 0, 0), ×2, 48 cm⁻¹, 7.7 km/s, 10 ps, 2.6%; branch 3 at q = (0, 1/5, 0), ×2, 64 cm⁻¹, 7.9 km/s, 6.0 ps, 2.3%; branch 1 at q = (1/11, 0, 0), ×2, 25 cm⁻¹, 4.3 km/s, 28 ps, 2.3%; branch 1 at q = (0, 0, 1/11), ×2, 28 cm⁻¹, 4.7 km/s, 18 ps, 2.1%; branch 1 at q = (1/11, 0, 1/11), ×2, 28 cm⁻¹, 3.5 km/s, 37 ps, 1.9%; branch 2 at q = (1/11, 0, 0), ×2, 29 cm⁻¹, 4.8 km/s, 18 ps, 1.8%. The modes nearest Γ also stand for the longer waves that the mesh misses, so their shares, and those of the lowest frequencies, depend on the mesh. The four-phonon rates are sampled at random, so the lifetime and share of a mode that is scattered mostly that way can be far off.", "It would be 28% higher without four-phonon scattering, the same with one isotope of each element, and the same by relaxation times. Tunnelling between modes gives 26% of it, or 0.88 W/(m K), which is left out of the shares of the heat above. Our own correction for the longest sound waves, which phono3py's mesh samples poorly, gives 11% of the conductivity. In grains of 100 nm, whose walls scatter every phonon, it is 2.84 W/(m K), or 84% as much. Of the heat in those grains, tunnelling aside, half is carried below 90 cm⁻¹ and nine tenths below 304, and the lowest three branches carry 63%. With the bulk crystal's tunnelling, the conductivity within such a grain is 3.13 W/(m K) along a, 3.03 along b and 2.36 along c. Tunnelling isn't calculated again for the mean values without four-phonon scattering, with one isotope of each element and in grains, but is held at 0.88 W/(m K).", "By the fitted force constants, the lowest optical mode at Γ is 81 cm⁻¹, moving the atoms mostly along c, with 99% of its kinetic energy on Ti; and the lowest mode of the waves that double the cell, at q = (1, 0, 1/2) ≡ (0, 1, 1/2), is 76 cm⁻¹, with 61% of its kinetic energy on W and 31% on Ti.", "At 600 K its phonons are strongly damped. Heat then also shifts their frequencies, which is left out, and can change the value by a third or more.", "A separate calculation of its harmonic spectrum, by frozen waves, found no imaginary mode at its own wavevectors.", "The remaining notes are on the crystal's structure and ground state.", "The crystal's structure is within 0.1 Å of space group P-31m.", "The crystal's relaxation began in space group P-31m with 9 atoms in the primitive cell, and didn't keep that symmetry.", "The gap depends on the magnetic order: on the k-points of the final runs in r²SCAN+U, an order with opposed spins at +1.7 meV per W has a gap about 0.5 eV wider than the given order's."]}, "run_times": {"this_property": ["Drawing of randomly displaced supercells: 2 s on 4 vCPUs (AMD EPYC).", "r²SCAN+U single point, 67 runs (spin-polarised): from 25 s (27 atoms, 4×4×4 k-mesh) to 11 min (45 atoms, 112 k-points) on 16 vCPUs, summing to 99 min.", "r²SCAN+U single point, 82 runs (spin-polarised): from 62 s (27 atoms, 60 k-points) to 14 min (27 atoms, 168 k-points) on 4 vCPUs, summing to 5.1 h.", "r²SCAN+U single point, 13 runs (spin-polarised): from 5 s (36 atoms, 48 k-points) to 17 s (45 atoms, 50 k-points) on one H100 GPU, summing to 81 s.", "PBEsol+U single point, 5 runs (9 atoms, spin-polarised): from 5 s (64 k-points, light settings) to 23 s (512 k-points) on 4 vCPUs, summing to 48 s.", "PBEsol+U search for the lowest filling of the orbitals, 2 runs (9 atoms, 36 k-points, spin-polarised, light settings): 3 to 19 s each on 4 vCPUs (AMD EPYC).", "PBEsol+U relaxation (9 atoms, 216 k-points, spin-polarised, 9 steps): 30 s on 4 vCPUs (AMD EPYC 9R45).", "PBEsol+U relaxation (9 atoms, 448 k-points, spin-polarised, 2 steps): 10 s on 16 vCPUs (AMD EPYC).", "PBEsol+U single point with band energies (9 atoms, 448 k-points, bands at 643 k-points, spin-polarised): 4 s on one H100 GPU.", "PBEsol+U single point with band energies, 2 runs (9 atoms, 448 k-points, spin-polarised): 46 s (bands at 24 k-points) and 51 s (bands at 15 k-points) on 4 vCPUs (Intel Xeon).", "PBEsol+U DFPT permittivity and Born charges with their ground state (9 atoms, 448 k-points, 896-point k-mesh for the field's response in a reduced basis, 2,016-point k-mesh for the sum of the electric susceptibility, spin-polarised): 3.2 min on 16 vCPUs (AMD EPYC).", "phono3py and FourPhonon, phonon Boltzmann transport with three-phonon scattering and randomly sampled four-phonon processes, after a fit of force constants to given forces (9 atoms, 1,210 three-phonon q-points): 6.3 min on 16 vCPUs (AMD EPYC).", "Together these used 49 vCPU-hours and 84 s of an H100."]}}